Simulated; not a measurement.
{"formula": "CrCoAs", "space_group": "P-62m", "property": "relaxed structure and formation energy", "method": {"name": "r²SCAN", "program": "dft", "known_error": "On magnetic metals in our tests, it missed measured formation enthalpies by 0.08 eV per atom and volumes by 2% on average. Its competing phases and elements may have used any of our builds. Put on one zero, their energies agreed within 0.13 meV per atom in nine of ten, but about one magnetic run in fifty ended in another state."}, "notes": ["A learned potential took the relaxation's first steps, and DFT finished it. No distortion of lower symmetry was looked for, except any that an order of spins or orbitals brings, so the crystal may be unstable against one.", "The hull is built from a list of measured and predicted phases of these elements, in the same method. Most of those were relaxed by a learned potential and then loosely by DFT, which in a few left the potential's cell as it was.", "In our tests the cohesive energies of 22 transition metals missed by 0.4 eV per atom on average, and a compound carries its elements' errors in proportion.", "The states at the Fermi level are averaged over about 0.1 eV.", "A label such as As1 counts that element's sites, in the structure's order.", "r²SCAN puts the magnetic metals Cr, Fe and Co too low in energy beside many of their compounds, so one that has been made can seem unstable, most of all where that element is among its competing phases. In our tests, the formation energies of CoSb, Co₂P, Zr₂Co, HfCo₂, FeGe, FeSi and Cr₃Si lay about 0.1 to 0.2 eV per atom above measured ones, but those of Pt's alloys with Cr or Fe (CrPt₃, FePt, FePt₃ and Fe₃Pt) lay about as far below.", "r²SCAN can give a metal moments that are too large, or that the real one lacks, and can choose the wrong order.", "r²SCAN's large moments on Cr made several metals' volumes over 5% too large in our tests."], "values": {"formation_energy_eV_per_atom": -0.222, "energy_above_hull_meV_per_atom": 47, "cohesive_energy_eV_per_atom": 3.92, "band_gap_eV": 0.0, "states_at_fermi_level_per_eV_per_atom": 0.37, "unenhanced_sommerfeld_coefficient_mJ_per_K2_per_mol_of_atoms": 0.87, "density_g_per_cm3": 7.74, "volume_Å3_per_atom": 13.3, "magnetic_order": "ferromagnetic", "kind_of_order_is_decided_in_this_method": true, "net_moment_μB_per_formula_unit": 4.27, "dimensions_of_bonding": 3, "is_polar": false, "nearest_neighbours_Å": {"Co–As": 2.35, "Cr–As": 2.53}, "neighbours": {"Cr": "5 As (1 at 2.53 and 4 at 2.59 Å) and 6 Co (2 at 2.81 and 4 at 2.82 Å)", "Co": "4 As (2 at 2.35 and 2 at 2.40 Å), 2 Co at 2.71 Å and 6 Cr (2 at 2.81 and 4 at 2.82 Å) [CoAs₄ tetrahedron, angles 96 to 116°]", "As1": "6 Co at 2.35 Å and 3 Cr at 2.53 Å [AsCo₆Cr₃ tricapped trigonal prism]", "As2": "3 Co at 2.40 Å and 6 Cr at 2.59 Å [AsCo₃Cr₆ tricapped trigonal prism]"}, "shortest_distances_of_other_pairs_Å": {"Cr–Cr": 3.32}, "lowest_mixture_of_other_formulas": [{"formula": "CrAs", "space_group": "P6_3/mmc", "share_of_atoms": 0.667, "formation_energy_eV_per_atom": -0.404, "structure_is_from": "the Materials Project"}, {"formula": "Co", "share_of_atoms": 0.333}], "energy_above_that_mixture_meV_per_atom": 47}, "structure": {"cell": {"a": 6.285, "c": 3.498}, "sites": [["Cr", "3f", 0.402, 0, 0], ["Co", "3g", 0.751, 0, 0.5], ["As", "1a", 0, 0, 0], ["As", "2d", "1/3", "2/3", 0.5]], "relaxed_in": "r²SCAN", "before_relaxation": {"source": "a calculated one from the Materials Project", "space_group": "P-62m", "cell": {"a": 6.076, "c": 3.647}, "sites": [["Cr", "3f", 0.4134, 0, 0], ["Co", "3g", 0.7525, 0, 0.5], ["As", "1a", 0, 0, 0], ["As", "2d", "1/3", "2/3", 0.5]]}}, "notes_on_the_results": {"notes": ["Through its 5 As, Cr shares edges with 6 Cr and 6 Co, and corners with 10 Cr (Cr–As–Cr 120 to 137°) and 6 Co. Through its 4 As, Co shares edges with 6 Cr and 2 Co, and corners with 6 Cr and 10 Co (Co–As–Co 96 to 141°).", "The formation energy is relative to antiferromagnetic bcc Cr, ferromagnetic fcc Co (lower in r²SCAN than its usual form) and black As (not its usual form).", "Another structure of this formula, one built by analogy with a form of MnCoAs, in space group Pnma, lies 12 meV per atom below the crystal. That structure has a formation energy of −0.235 eV per atom and 13.1 Å³ per atom, and is listed with 12 atoms in its primitive cell. On its own mesh of k-points, that structure's gap is zero in r²SCAN (a full calculation may find another magnetic order, and a gap that differs by about 1 eV)."]}, "run_times": {"relaxation_and_ground_state": ["The learned potential PET-OMat, first guess at the structure, which DFT may not use (9 atoms): 8 s on 4 vCPUs (AMD EPYC).", "r²SCAN single point, 11 runs (spin-polarised): from 11 s (9 atoms, 539 k-points, light settings) to 90 s (9 atoms, 896 k-points) on 4 vCPUs, summing to 7.7 min.", "r²SCAN single point, 4 runs (18 atoms, spin-polarised, light settings): from 18 s to 35 s (both of those: 294 k-points) on 16 vCPUs (AMD EPYC), summing to 90 s.", "r²SCAN single point (18 atoms, 512 k-points, spin-polarised): 6 s on one H100 GPU.", "r²SCAN relaxation, 2 runs (spin-polarised, 7 steps): 80 s (9 atoms, 360 k-points) and 2.0 min (18 atoms, 162 k-points) on 4 vCPUs.", "r²SCAN relaxation, 3 runs (18 atoms, spin-polarised): from 77 s (392 k-points, 2 steps) to 2.2 min (160 k-points, 10 steps) on 16 vCPUs (AMD EPYC), summing to 5.1 min.", "r²SCAN single point, 2 runs (9 atoms, 539 k-points, spin-polarised, light settings): 2.4 to 3.0 min each on 16 vCPUs (AMD EPYC).", "r²SCAN single point (18 atoms, 288 k-points, spin-polarised, light settings): 5.4 min on 32 vCPUs (AMD EPYC).", "r²SCAN single point, with its SCF unconverged (18 atoms, 288 k-points, spin-polarised, light settings): 6.3 min on 16 vCPUs (AMD EPYC).", "r²SCAN relaxation (9 atoms, 396 k-points, spin-polarised, 12 steps): 18 min on 4 vCPUs (Intel Xeon 6975P-C).", "r²SCAN single point with band energies (9 atoms, 1,024 k-points, bands at 184 k-points, spin-polarised): 1.8 min on 4 vCPUs (Intel Xeon 6975P-C).", "Together these used 9.8 vCPU-hours and 6 s of an H100."]}}